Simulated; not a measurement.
{"formula": "Am2O2Cl", "space_group": "P-3m1", "property": "magnetic ground state among collinear orders", "method": {"name": "r²SCAN", "program": "dft", "known_error": "On compounds of Ce, Yb and the actinides in our tests, it told rightly whether a magnet has a net moment or is an antiferromagnet in 29 of 41, and gave moments to 30 of 43 that have no magnetic order."}, "notes": ["The moments are spins alone, and a site's is that within a sphere whose radius is about 0.4 of its atom's shortest bond.", "The values with spin–orbit coupling rest on a further run, with no atom moved and the spins started along c. All the others leave it out.", "The polarisation is averaged over about 0.1 eV.", "Nearly all the compounds of Am from which the hull is built are copies of like elements' compounds, so a missing competing phase is likelier than usual.", "A partly filled 5f shell has several states in r²SCAN, and a calculation can end in one that is up to 0.1 eV per atom above the lowest, with another gap and another ranking of the magnetic orders. In our tests, r²SCAN's volumes for metals with moments on americium ran from 4 to 15% too large. In our tests against measurement, r²SCAN bound trivalent americium too weakly, by about 0.8 eV for each Am atom, and tetravalent by 0.4. So it can make americium divalent where it really isn't.", "The moments on americium are the spins alone, without the orbital moment. In trivalent americium, the usual kind, the orbital moment cancels the spin, so americium may really have no moment.", "Without a U, r²SCAN can turn an insulating oxide or halide with moments into a metal.", "r²SCAN can give a metal moments that are too large, or that the real one lacks, and can choose the wrong order."], "caution": "Some of these results are doubtful; see the notes after them.", "values": {"magnetic_order": "ferromagnetic", "kind_of_order_is_decided_in_this_method": false, "net_moment_μB_per_formula_unit": 13.0, "magnetisation_T": 1.56, "site_moments_μB": {"Am": 5.72, "O": -0.06}, "spin_polarisation_at_fermi_level_percent": 100, "whole_band_gap_of_the_insulating_spin_eV": 4.21, "with_spin_orbit": {"sizes_of_spin_moments_μB": {"Am": 5.53}, "net_spin_moment_μB_per_formula_unit": 12.68}, "without_it_on_the_same_k_points": {"sizes_of_spin_moments_μB": {"Am": 5.72}, "net_spin_moment_μB_per_formula_unit": 13.0}, "list_of_orders": [{"order": "parallel spins", "energy_meV_per_magnetic_atom": 0}, {"order": "spins opposed in none of the Am–Am pairs at 3.66 Å, all at 4.88 Å and all at 6.29 Å", "energy_meV_per_magnetic_atom": 1.0}, {"order": "spins opposed in all of the Am–Am pairs at 3.66 Å, none at 4.88 Å and none at 6.29 Å", "energy_meV_per_magnetic_atom": 6.4}, {"order": "spins opposed in 1/6 of the Am–Am pairs at 3.66 Å, 1/3 at 4.88 Å and 1/3 at 6.29 Å", "energy_meV_per_magnetic_atom": 10.9}]}, "structure": {"cell": {"a": 3.961, "c": 7.168}, "sites": [["Am", "2d", "1/3", "2/3", 0.3009], ["O", "2d", "1/3", "2/3", 0.6279], ["Cl", "1a", 0, 0, 0]], "relaxed_in": "r²SCAN", "starting_structure": "a guess, made by putting other elements into another crystal's structure, with its cell estimated from like compounds, by learned potentials and a fit to DFT's volumes"}, "ground_state": {"method": "r²SCAN", "program": "dft", "energy_above_hull_meV_per_atom": 0}, "notes_on_the_results": {"notes": ["By their coarse meshes of k-points, the list's energies can be several meV off.", "The magnetic order is undecided, since the lowest states are too close to rank with confidence. One of them has opposed spins and no net moment, and the values are for another. The pairs that Cl bridges at over 140° are Am–Cl–Am at 6.29 Å (180°).", "This is the lowest state found from 13 collinear starts. The list's distances and energies, per Am, are from rougher runs with fewer k-points, on the structure relaxed from parallel spins. With the full k-points, and relaxed only where that promised a gain, the best other state lies 0.8 meV per Am higher. The list leaves out further states, from +12.3 up.", "It is a half-metal, with its gap in the minority spin. DFT can miss strong correlation in the 5f bands of americium, so the real states at the Fermi level may be quite different."]}}